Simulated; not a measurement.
{"step": "Ru(MeCp)2* + H* → Ru(MeCp)* + MeCpH*", "abbreviations": {"MeCpH": "1-methylcyclopentadiene, C6H8", "MeCp": "methylcyclopentadienyl, C6H7"}, "face": "Ru(0001)", "about": "Part of a network of reactions for the thermal atomic layer deposition of Ru on itself. The slab was cut from the crystal at rev-vdW-DF2's lattice (a = 2.711, c = 4.276 Å), and is 6.4 Å thick, with its lowest 50% of atoms held. In rev-vdW-DF2's tests of this slab with Cl, CO and an adatom, a finer k-mesh than the energies' moved an energy of adsorption by up to 0.01 eV (0.5%), a wider cell (where the site was the same) by 0.01 eV (0.6%), and more held layers by 0.07 eV (3.3%), where the percentages are of those energies' mean size.", "method": "Plane-wave PAW DFT in our DFT code. rev-vdW-DF2 made the structures and vibrations, from starts that learned potentials proposed, and r²SCAN+rVV10, optB88-vdW and RPBE are single points on those structures. optB88-vdW is close kin to rev-vdW-DF2, so their agreement shows little, and RPBE has no dispersion, so it binds large fragments too weakly. A star marks what is adsorbed. Each fragment is alone in its cell on a clean face, where a film that grows is crowded and rough. Energies are electronic, with no zero-point energy unless they say so. The slab is Ru100, with its lowest 50 atoms held, in a cell of 1.59 nm² by 27.5 Å, with a dipole correction. Its k-mesh is 2×2 shifted for structures and 3×3 shifted for energies, which are extrapolated from a Gaussian smearing of 0.2 eV. Each energy had a search for lower electronic states. rev-vdW-DF2's also tested for a magnet, and the other methods have spin only where it found one. Wavenumbers are with the slab held still, so by the reduced mass the stretch of a bond to one of its atoms is too low, by up to about half where that atom is much the lighter. Reactants and products are each at their lowest found, and apart, from runs that aren't among those timed here. For a metal complex that any cycle doses, a whole silane, H2, O2, O3 and N2O, that is only among the forms in which it lands from the gas. Atoms count as bonded within 1.22 times the sum of their covalent radii plus 0.1 Å, and hollows of different stacking aren't told apart.", "search": "The learned potential PET-MAD began 64 scans, and refined the lowest. Another learned potential climbed from 32 copies of the lowest tops. DFT tried 3 of the lowest paths, and a lower one may exist. Moves between sites and conformers are taken to be faster than the step. One calculator jumped between all these structures, which is the likely cause of any warning on its trajectory's energy.", "known_errors": ["Against 15 barriers of small molecules on Ru, Rh, Ir and NiAl, derived from measurements (three are those of functionals that match molecular beams, one of them RPBE), the mean absolute error was 0.41 eV (46% of the mean size) in rev-vdW-DF2, 0.50 (55%) in r²SCAN+rVV10, 0.35 (39%) in optB88-vdW and 0.16 (18%) in RPBE. On average rev-vdW-DF2 put the 7 from the gas 0.56 eV (77%) too low, the 5 splittings on the surface 0.29 eV (31%) too low and the 3 recombinations 0.28 eV (22%) too high. In rev-vdW-DF2, 29 differences between them of over 0.2 eV (0.87 on average) were 58% off, and 86% had the right sign. So rev-vdW-DF2 missed our pass mark (0.2 eV and 25%, with differences under 50% off and 85% right in sign). RPBE met it. Trends between faces are barely tested. No measured case had a halogen, a precursor or a large ligand, or was on Mo or a silicide.", "In all 26 whole reactions that were checked against tabulated enthalpies (of metal halides, carbonyls and RuO₄), all four methods put the way from the gaseous precursor to the film too far uphill, by a mean 1.6 to 1.9 eV a molecule (47% to 57% of the mean size). Their spread doesn't show this error, and how it's shared among the steps is unknown.", "A random 162 steps were searched again on PET-MAD alone, about three times as hard and from another seed. In rev-vdW-DF2 its top was over 0.1 eV lower (about 14% of a typical barrier) in 24, and that much higher in 11. Only 10 of the lower ones were converged saddles that lead to the products, and those were at most 0.5 eV lower.", "As a test of the program alone, VASP made r²SCAN+rVV10 single points on the same structures for 1099 steps of smaller fragments without spin. Its barriers differed from our DFT code's by a mean 0.004 eV (0.6% of their mean size), and by at most 0.03."], "outcome": "On the lowest proposed path DFT couldn't converge this step's saddle, so the barrier is only an estimate, which may be too high or too low. The top is no stationary point: DFT relaxed it with its reacting coordinates held where PET-MAD's path was highest, and with springs on any other bond within the adsorbate that was about to part. Its distances from the slab were held too, as a first relaxation slid away from that point or was otherwise unsound. ", "reaction_energy_eV": {"rev-vdW-DF2": -1.56, "r²SCAN+rVV10": -1.66, "optB88-vdW": -1.62, "RPBE": -1.04, "range": "0.62 eV, 42% of their mean size (0.10 eV without RPBE)", "signs": "agree"}, "in_rev-vdW-DF2": {"apart": {"Ru(MeCp)2*": "C to 1 Ru (×2); C to 2 Ru; H to 1 Ru", "H*": "H to 3 Ru", "Ru(MeCp)*": "Ru to 3 Ru", "MeCpH*": "C to 1 Ru (×4); H to 1 Ru"}, "at_the_top": {"bonds_to_the_slab_Å": {"C9–Ru(s)": [2.25], "C11–Ru(s)": [2.25, 2.3, 2.34], "H12–Ru(s)": [1.88], "C13–Ru(s)": [2.19], "H28–Ru(s)": [1.85, 1.91]}, "own_bonds_Å": {"C2–C6": 1.49, "C6–C7": 1.4, "Ru1–C9": 2.28, "C7–C9": 1.44, "Ru1–C11": 2.38, "C9–C11": 1.52, "C11–H12": 1.2, "C6–C13": 1.45, "C11–C13": 1.48, "Ru1–C19": 2.13, "C15–C19": 1.49, "Ru1–C20": 2.13, "C19–C20": 1.45, "Ru1–C22": 2.16, "C20–C22": 1.44, "Ru1–C24": 2.17, "C22–C24": 1.43, "Ru1–C26": 2.13, "C19–C26": 1.44, "C24–C26": 1.44}, "bader_charge_e": -0.31, "bader_charges_e": {"Ru1": 0.58, "C2": 0.03, "C6": -0.05, "C7": -0.08, "C9": -0.25, "C11": -0.3, "C13": -0.21, "C15": 0.02, "C19": -0.06, "C20": -0.1, "C22": -0.1, "C24": -0.09, "C26": -0.1}, "work_function_eV": {"clean": 5.29, "with_it": 3.97}, "d_band_centre_of_the_bonded_atoms_when_clean_eV": -1.46, "largest_move_of_a_slab_atom_Å": 0.08}}, "notes": ["Ru(MeCp)2* is taken as it lands from the gas, with no full bond from its Ru to the slab. A form with one may be much lower, and may be the one in which it lands on another face.", "Whatever has over nine atoms other than H is in a wider cell than the rest. Each energy is taken against its own cell's clean slab."], "run_times": ["a search for a fragment's poses with the learned potential PET-MAD (127 atoms): 1,724 s on 16 vCPUs (Intel Xeon).", "a search for a step's saddles with the learned potential PET-MAD (128 atoms): 5,370 s on 16 vCPUs (AMD EPYC).", "rev-vdW-DF2 search for a saddle and its ends in our DFT code, with the learned potential PET-MAD choosing the steps (128 atoms): 23,511 s on 16 vCPUs (AMD EPYC).", "rev-vdW-DF2 relaxation of a slab in our DFT code (100 atoms): 82 s on 16 vCPUs (AMD EPYC).", "rev-vdW-DF2 single point on a slab in our DFT code, with a search for lower electronic states, 2 runs (100 atoms): 43 to 1,062 s each on 16 vCPUs (AMD EPYC).", "r²SCAN+rVV10 single point on a slab in our DFT code, with a search for lower electronic states, 2 runs (100 to 128 atoms): 330 to 474 s each on 16 vCPUs (AMD EPYC).", "optB88-vdW single point on a slab in our DFT code, with a search for lower electronic states, 2 runs (100 to 128 atoms): 94 to 236 s each on 16 vCPUs (AMD EPYC).", "RPBE single point on a slab in our DFT code, with a search for lower electronic states, 2 runs (100 to 128 atoms): 73 to 98 s each on 16 vCPUs (AMD EPYC).", "searches for saddles and their ends with a learned potential, and not DFT (128 atoms): 28 s on one shared H100.", "rev-vdW-DF2 relaxation of a held top in our DFT code, with the learned potential PET-MAD choosing the steps (128 atoms): 339 s on 16 vCPUs (Intel Xeon).", "a run of our DFT code that needed more memory (128 atoms): 1,571 s on 16 vCPUs (Intel Xeon).", "rev-vdW-DF2 single point on a slab in our DFT code, with a search for lower electronic states (128 atoms): 529 s on 32 vCPUs (Intel Xeon).", "rev-vdW-DF2 force constants of an adsorbate by finite differences in our DFT code, 5 runs (128 atoms): 1,331 to 4,055 s each on 16 vCPUs (AMD EPYC, Intel Xeon)."]}